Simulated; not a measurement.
{"formula": "HfZn16", "space_group": "Cmcm", "property": "electric field gradients and quadrupole couplings", "method": {"name": "r²SCAN", "program": "dft", "known_error": "In our tests on 74 crystals, 83 quadrupole couplings of various elements lay typically 10% from the measured ones, and within 25% four times in five, though small ones can be far off."}, "notes": ["The gradients are for atoms at rest. Vzz is the tensor's principal value of largest size. A coupling is the size of eQVzz/h, for the isotope's tabulated quadrupole moment Q (Stone, IAEA, INDC(NDS)-0833, 2021). A site's number counts its element's sites in the structure's order.", "Spin–orbit coupling is left out, which can move the gradients at and beside Hf. In our tests it moved some heavy elements' by next to nothing, and Bi's in Bi₂Se₃ by over half."], "caution": "Some of these results are doubtful; see the notes after them.", "values": {"sites": {"Hf": {"Vzz_1e21_V_per_m2": 2.09, "asymmetry": 0.48, "isotope": "177Hf", "quadrupole_coupling_size_MHz": 170, "highest_NQR_line_MHz": 35.6}, "Zn1": {"Vzz_1e21_V_per_m2": -5.51, "asymmetry": 0.78, "Vzz_axis": "at 69° to its shortest bond (to Zn)", "isotope": "67Zn", "quadrupole_coupling_size_MHz": 16.3, "highest_NQR_line_MHz": 4.46}, "Zn2": {"Vzz_1e21_V_per_m2": -4.83, "asymmetry": 0.48, "Vzz_axis": "along b (towards a neighbouring Hf)", "isotope": "67Zn", "quadrupole_coupling_size_MHz": 14.2, "highest_NQR_line_MHz": 4.1}, "Zn3": {"Vzz_1e21_V_per_m2": 4.05, "asymmetry": 0.65, "Vzz_axis": "along a", "isotope": "67Zn", "quadrupole_coupling_size_MHz": 11.9, "highest_NQR_line_MHz": 3.35}, "Zn4": {"Vzz_1e21_V_per_m2": 1.48, "asymmetry": 0.07, "Vzz_axis": "at 65° to its shortest bond (to Zn)", "isotope": "67Zn", "quadrupole_coupling_size_MHz": 4.36, "highest_NQR_line_MHz": 1.31}, "Zn5": {"Vzz_1e21_V_per_m2": -4.5, "asymmetry": 0.77, "Vzz_axis": "at 20° to its shortest bond (to Zn)", "isotope": "67Zn", "quadrupole_coupling_size_MHz": 13.3, "highest_NQR_line_MHz": 3.65}, "Zn6": {"Vzz_1e21_V_per_m2": -4.24, "asymmetry": 0.82, "Vzz_axis": "towards a neighbouring Zn", "isotope": "67Zn", "quadrupole_coupling_size_MHz": 12.5, "highest_NQR_line_MHz": 3.41}, "Zn7": {"Vzz_1e21_V_per_m2": -3.88, "asymmetry": 0.43, "Vzz_axis": "towards a neighbouring Hf", "isotope": "67Zn", "quadrupole_coupling_size_MHz": 11.4, "highest_NQR_line_MHz": 3.32}}}, "structure": {"cell": {"a": 7.576, "b": 11.388, "c": 11.672}, "sites": [["Hf", "4c", 0, 0.0465, 0.25], ["Zn", "4a", 0, 0, 0], ["Zn", "4c", 0, 0.2912, 0.25], ["Zn", "8f", 0, 0.1769, 0.639], ["Zn", "8f", 0, 0.3787, 0.5322], ["Zn", "8g", 0.1637, 0.6463, 0.25], ["Zn", "16h", 0.1691, 0.1861, 0.0687], ["Zn", "16h", 0.1974, 0.4478, 0.135]], "relaxed_in": "r²SCAN", "starting_structure": "a calculated one from the Materials Project"}, "ground_state": {"method": "r²SCAN", "program": "dft", "energy_above_hull_meV_per_atom": 6, "magnetic_order": "none"}, "notes_on_the_results": {"notes": ["At Zn4, a coarser mesh of k-points changes the gradient by 16%.", "At Hf, a coarser mesh of k-points may change the gradient by up to a quarter, or by 0.04 × 10²¹ V/m² where it is small.", "Where the asymmetry is near 1, Vzz's sign and axis say little."]}, "run_times": {"this_property": ["r²SCAN single point with electric field gradients, 2 runs (34 atoms): 28 s (108 k-points) and 44 s (240 k-points) on 16 vCPUs."]}}